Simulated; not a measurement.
{"formula": "IrGe", "space_group": "Pnma", "property": "relaxed structure and ground state", "method": {"name": "vdW-DF2", "program": "VASP 6.6.1", "in_general": "The crystal is relaxed with density functional theory in VASP, a plane-wave PAW code, using vdW-DF2, a nonlocal van der Waals functional, with spin. DFT starts from a learned potential's guess (PET-MAD or PET-OMat) where that lies near the starting structure, and from the starting structure too where the guess goes far. A few collinear magnetic orders are tried wherever a moment survives, and the relaxation keeps the starting symmetry unless such an order lowers it. All this is at 0 K, for perfectly ordered crystals, without zero-point energy, spin–orbit coupling or a Hubbard U. VASP gives the energies, forces and stresses, and our own optimiser moves the atoms and the cell, with the stress corrected for the finite cutoff."}, "values": {"volume_Å3_per_atom": 18.0, "density_g_per_cm3": 12.21, "formation_energy_eV_per_atom": -0.193, "band_gap_eV": 0.0, "magnetic_order": "none"}, "structure": {"cell": {"a": 5.715, "b": 3.828, "c": 6.582}, "sites": [["Ir", "4c", -0.0088, 0.25, 0.2258], ["Ge", "4c", 0.2164, 0.25, 0.5844]], "relaxed_in": "vdW-DF2", "starting_structure": "a measured one from the Crystallography Open Database", "before_relaxation": {"space_group": "Pnma", "cell": {"a": 5.611, "b": 3.49, "c": 6.281}, "sites": [["Ir", "4c", 0.01, 0.25, 0.192], ["Ge", "4c", 0.185, 0.25, 0.59]]}}, "measured": ["Measured at an unlisted temperature: a = 5.611 Å, b = 3.490 Å and c = 6.281 Å (Wyckoff, Crystal Structures, volume 1, 1963; COD 9008933). The relaxed volume is 17.1% larger. In the measured cell, the relaxed fractional coordinates put every atom within 0.24 Å of its measured place. One Ge atom's 2 nearest Ge in the measured crystal lie at a mean of 2.94 Å, and in the relaxed one the same atoms lie at a mean of 3.32 Å. One Ir atom's 4 nearest Ir in the measured crystal lie at a mean of 2.94 Å, and in the relaxed one the same atoms lie at a mean of 3.21 Å. Either the calculation or the measurement may be at fault, since published coordinates are often much less sure than the cell."], "notes_on_the_results": {"notes": ["Relaxed IrGe: space group Pnma, 8 atoms in the primitive cell, 18.00 Å³ per atom, 12.21 g/cm³", "Neighbours: Ir has 6 Ge at 2.57 to 2.71 Å and 2 Ir at 2.88 Å. Ge has 6 Ir at 2.57 to 2.71 Å [distorted trigonal prism]. The shortest Ge–Ge distance is 3.32 Å.", "Formation energy: −0.193 eV per atom, from fcc Ir (space group Fm-3m) and Ge (space group Fd-3m).", "Magnetism: no moments. No lower state came from starting with parallel spins.", "Band gap (vdW-DF2): none, so it is a metal. The density of states at the Fermi level, averaged over about 0.1 eV, is 0.47 per eV per atom."]}, "run_times": {"this_calculation": ["VASP, vdW-DF2 single point, 4 runs (8 atoms): from 48 s (54 k-points, spin-polarised, light settings) to 2.2 min (168 k-points, spin-polarised, light settings) on 16 vCPUs, summing to 5.6 min.", "The learned potential PET-OMat, finite-difference Hessian to precondition DFT's relaxation (8 atoms): 9 s on 4 vCPUs (AMD EPYC).", "VASP, vdW-DF2 relaxation (8 atoms, 144 k-points, 6 steps): 3.3 min on 16 vCPUs (AMD EPYC).", "VASP, vdW-DF2 single point with band energies (8 atoms, 300 k-points, bands at 170 k-points): 3.1 min on 16 vCPUs (AMD EPYC).", "Together these used 3.2 vCPU-hours."]}}